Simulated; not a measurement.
{"formula": "PbInTiI6", "space_group": "P1", "property": "effective masses", "method": {"name": "r²SCAN+U+rVV10 without spin–orbit coupling or phonons, as the bare bands' conductivity masses, averaged over each edge's carriers at 300 K", "program": "The DFT code and BoltzTraP2 26.3.1"}, "notes": ["A carrier's mass is the harmonic mean over directions.", "The distance to the next band is the least at one k-point, among the states within 0.1 eV of the edge.", "A density-of-states mass is that of one band with both spins which would hold as many carriers.", "Spin–orbit coupling on its heavy atoms can change the masses markedly.", "The moments are held in their order, which a real crystal may have lost at 300 K. Another order, even of nearly the same energy, can halve or double a heavy mass.", "These masses can depend strongly on the U, and with the same U two codes differed by a quarter in one of our tests. Real carriers in such a crystal may hop as small polarons, which are left out.", "Coordinates of k are in the reciprocal axes of the conventional cell.", "The remaining notes are on the crystal's structure and ground state.", "In our tests on five chlorides and bromides, the gap in r²SCAN with a U was up to 1.5 eV too narrow.", "r²SCAN+U+rVV10 can choose the wrong magnetic order, or give one to a crystal that really has none.", "A U can give moments to a compound with one d electron that really has none, as it does the metal SrVO₃, and VO₂, whose ions really pair.", "With a U, an order of the d orbitals can distort a crystal far more than it really does."], "caution": "Some of these results are doubtful; see the notes after them.", "structure": {"cell": {"a": 6.803, "b": 7.751, "c": 7.766, "alpha": 119.14, "beta": 90.02, "gamma": 90.52}, "sites": [["Pb", "1a", 0, 0, 0], ["In", "1a", 0.45, 0.6807, 0.3359], ["Ti", "1a", 0.0516, 0.3421, 0.6677], ["I", "1a", 0.302, 0.2661, 0.9121], ["I", "1a", 0.3045, 0.67, 0.7468], ["I", "1a", 0.3053, 0.0952, 0.3447], ["I", "1a", 0.821, 0.008, 0.6143], ["I", "1a", 0.8214, 0.607, 0.9923], ["I", "1a", 0.8268, 0.3935, 0.3981]], "relaxed_in": "r²SCAN+U+rVV10 (U = 1.4 eV on Ti)", "starting_structure": "a calculated one from the Alexandria database"}, "values": {"electron_mass_mₑ": 6.8, "electron_masses_by_direction_mₑ": {"at 14° from [111]": 4.3, "at 11° from [11−1]": 7.7, "at 10° from [1−1−1]": 12}, "electron_density_of_states_mass_mₑ": 6.7, "effective_density_of_conduction_states_at_300_K_per_cm3": 4.3e+20, "conduction_bottom_at": "zone-boundary point k = (0.5, −0.5, 0.5)", "distance_to_the_next_conduction_band_of_its_spin_eV": 0.02, "distance_to_the_conduction_bottom_of_the_other_spin_eV": 0.63, "hole_mass_mₑ": 1.8, "hole_masses_by_direction_mₑ": {"at 3° from [1−1−1]": 0.97, "at 8° from [01−1]": 1.9, "at 13° from [111]": 6.6}, "hole_density_of_states_mass_mₑ": 3.0, "effective_density_of_valence_states_at_300_K_per_cm3": 1.3e+20, "valence_top_at": "near k = (−0.16, 0.28, 0.04)", "distance_to_the_next_valence_band_of_its_spin_eV": 0.22, "distance_to_the_valence_top_of_the_other_spin_eV": 0.09}, "ground_state": {"method": "r²SCAN+U+rVV10", "program": "dft", "energy_above_hull_meV_per_atom": 56, "magnetic_order": "ferromagnetic", "kind_of_order_is_decided_in_this_method": false}, "notes_on_the_results": {"notes": ["The valence band comes within 0.02 eV of its top at a point near k = (0.47, 0.15, −0.16) too.", "HSE06 puts the conduction bottom near k = (0.47, 0.15, −0.16), so the electrons' masses may differ from these.", "HSE06 puts the valence top near k = (0.47, 0.15, −0.16), so the holes' masses may differ from these.", "The remaining notes are on the crystal's structure and ground state.", "The crystal's relaxation moved far from the starting structure.", "The crystal's relaxation began in space group P312 with 9 atoms in the primitive cell, and didn't keep that symmetry.", "The magnetic order is undecided, since the lowest states are too close to rank with confidence.", "The gap depends on the order: in r²SCAN+U+rVV10 and on the same k-points, another state, with opposed spins and no net moment, has a gap that is 0.06 eV wider."], "on_the_method": {"known_error": "We have no test on magnets or on bands as narrow as its electrons', whose masses depend strongly on the functional and the U, and whose real carriers often hop as small polarons."}}, "run_times": {"this_property": ["r²SCAN+U+rVV10 single point with band energies, 6 runs (9 atoms, 160 k-points, spin-polarised): from 44 s (bands at 1 k-point) to 2.4 min (bands at 320 k-points) on 16 vCPUs (Intel Xeon), summing to 10 min.", "BoltzTraP2, band interpolation and Boltzmann transport (9 atoms, 6 bands, 612 irreducible k-points): 8 s on 4 vCPUs (AMD EPYC).", "Together these used 2.7 vCPU-hours."]}}